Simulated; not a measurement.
{"formula": "MgUB2O7", "space_group": "Pbcm", "property": "elastic stiffness", "method": {"name": "r²SCAN, from the stresses under strains of about 1% with the atoms relaxed, at 0 K", "program": "dft", "known_error": "In our tests of r²SCAN on semiconductors and insulators without moments, the bulk modulus was typically 6% from the measured one (167 crystals), and the shear modulus 4%, mostly too high (57)."}, "notes": ["The constants are the independent ones, in Voigt's notation, with x along a and y in the plane of a and b.", "The first three moduli are a polycrystal's, as Hill's means of Reuss's and Voigt's bounds, and they give the sound speeds and the Debye temperature. The hydrostatic bulk modulus is a single crystal's, in the limit of zero pressure. The minimum conductivity is Cahill's estimate of what vibrations alone would carry in the same solid fully disordered, at high temperature, and isn't the crystal's.", "An elastically stable crystal can still have unstable vibrations.", "The values leave out spin–orbit coupling.", "The remaining notes are on the crystal's structure and ground state.", "Where empty 5f levels set the gap, that in r²SCAN can be far narrower than a hybrid functional's, and we haven't tested it against measurement.", "With spin–orbit coupling a gap in r²SCAN is usually too narrow, so it needn't be nearer the real one than the gap without."], "caution": "Some of these results are doubtful; see the notes after them.", "values": {"bulk_modulus_GPa": 95.5, "shear_modulus_GPa": 36.8, "young_modulus_GPa": 97.9, "poisson_ratio": 0.33, "elastically_stable": true, "elastic_constants_GPa": {"C11": 283, "C12": 116, "C13": 18.4, "C22": 224, "C23": 26.7, "C33": 125, "C44": 8.5, "C55": 14.1, "C66": 80.0}, "density_g_per_cm3": 4.64, "hydrostatic_bulk_modulus_GPa": 85.1, "bulk_modulus_bounds_GPa": [85.1, 106], "shear_modulus_bounds_GPa": [21.8, 51.9], "universal_anisotropy_index": 7.2, "bulk_over_shear_modulus": 2.59, "young_moduli_along_x_y_z_GPa": [223, 174, 122], "linear_compressibilities_along_x_y_z_per_TPa": [2.02, 2.56, 7.17], "longitudinal_sound_speed_km_per_s": 5.58, "transverse_sound_speed_km_per_s": 2.82, "mean_sound_speed_km_per_s": 3.16, "debye_temperature_K": 401, "minimum_lattice_thermal_conductivity_W_per_m_K": 1.1}, "measured": ["Measured: density 4.7 g/cm³ (orthorhombic, X-ray diffraction)."], "structure": {"cell": {"a": 7.345, "b": 9.777, "c": 7.888}, "sites": [["Mg", "4d", 0.2347, 0.0485, 0.25], ["U", "4d", 0.2233, 0.4478, 0.25], ["B", "4d", 0.129, 0.7419, 0.25], ["B", "4d", 0.4686, 0.7879, 0.25], ["O", "4d", 0.0189, 0.6317, 0.25], ["O", "4d", 0.0756, 0.8729, 0.25], ["O", "4d", 0.3157, 0.7024, 0.25], ["O", "4d", 0.3613, 0.2331, 0.25], ["O", "4d", 0.4567, 0.9265, 0.25], ["O", "8e", 0.2266, 0.0498, 0.5207]], "relaxed_in": "r²SCAN", "starting_structure": "a measured one from the Crystallography Open Database"}, "ground_state": {"method": "r²SCAN", "program": "dft", "energy_above_hull_meV_per_atom": 0, "magnetic_order": "none"}, "notes_on_the_results": {"notes": ["The crystal is so anisotropic that its polycrystal's shear modulus, and what follows from that, is only a rough guide.", "The remaining notes are on the crystal's structure and ground state.", "The ground state's band edges weren't searched for again with spin–orbit coupling, so its gap with that may be too wide."]}, "run_times": {"this_property": ["r²SCAN relaxation in a fixed cell for the elastic constants, 7 runs (44 atoms, 36 k-points): from 16 s (2 steps) to 63 s (6 steps) on 16 vCPUs, summing to 4.4 min."]}}